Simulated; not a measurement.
{"formula": "EuMnO3", "space_group": "Pnma", "property": "relaxed structure and ground state", "method": {"name": "PBE+U (U = 3.9 eV on Mn)", "program": "dft", "in_general": "The crystal is relaxed with density functional theory in a plane-wave PAW code, using PBE+U, with spin. That is PBE, a GGA functional, with Dudarev's U of 2.4 eV on V, 2.8 eV on Cr, 3.9 eV on Mn, 3.5 eV on Fe, 3.32 eV on Co, 6.2 eV on Ni, 4.38 eV on Mo and 6.2 eV on W. DFT starts from a learned potential's guess (PET-MAD or PET-OMat) where that lies near the starting structure, and from the starting structure too where the guess goes far. A few collinear magnetic orders are tried wherever a moment survives, and the relaxation keeps the starting symmetry unless such an order, or an order of the orbitals, lowers it. All this is at 0 K, for perfectly ordered crystals, without zero-point energy, spin–orbit coupling or long-range dispersion forces. Each U acts on the metal's d orbitals, made orthogonal to its neighbours' orbitals. The values are those that Wang et al. use (2021, Sci. Rep. 11, 15496), but we refitted V's, Cr's and Fe's to measured enthalpies, since theirs act on other orbitals and are too strong on these. With a U the d electrons can settle in several states. So where a magnetic ion's electrons have a choice of orbitals, or a magnet has little or no gap, the DFT code searches for the lowest state within the cell. Where its orbitals have less symmetry than the crystal, the atoms are free to follow.", "caveats": ["The reference energies of O₂, F₂, Cl₂ and each metal with a U, and most values of U, were fitted to measured formation enthalpies, which may have included this crystal's."]}, "caution": "Some of these results are doubtful; see the notes after them.", "structure": {"cell": {"a": 5.596, "b": 7.759, "c": 5.464}, "sites": [["Eu", "4c", 0.048, 0.25, 0.4911], ["Mn", "4a", 0, 0, 0], ["O", "4c", 0.4771, 0.25, 0.5828], ["O", "8d", 0.2025, 0.5429, 0.7055]], "relaxed_in": "PBE+U (U = 3.9 eV on Mn)", "starting_structure": "a measured one from the Crystallography Open Database", "before_relaxation": {"space_group": "Pnma", "cell": {"a": 5.866, "b": 7.448, "c": 5.34}, "sites": [["Eu", "4c", 0.0759, 0.25, 0.4841], ["Mn", "4a", 0, 0, 0], ["O", "4c", 0.47, 0.25, 0.6], ["O", "8d", 0.1746, 0.5487, 0.7065]]}}, "values": {"volume_Å3_per_atom": 11.86, "density_g_per_cm3": 7.14, "formation_energy_eV_per_atom": -2.612, "band_gap_eV": 0.0, "magnetic_order": "ferromagnetic", "net_spin_moment_μB_per_formula_unit": 10.0, "largest_atomic_spin_moment_μB": 6.16}, "measured": ["Measured at an unlisted temperature: a = 5.866 Å, b = 7.448 Å and c = 5.340 Å (Mori et al., Materials Letters 54, 238, 2002; COD 1531803). The relaxed volume is 1.7% larger. In the measured cell, the relaxed fractional coordinates put every atom within 0.17 Å of its measured place."], "notes_on_the_results": {"notes": ["Relaxed EuMnO₃: space group Pnma, 20 atoms in the primitive cell, 11.86 Å³ per atom, 7.14 g/cm³", "Neighbours: Eu has 8 O at 2.36 to 2.70 Å [2 more O at 3.16 to 3.23 Å]. Mn has 6 O (4 at 2.00 and 2 at 2.04 Å) [MnO₆ octahedron]. O1 has 2 Mn at 2.00 Å (153° apart) and 2 Eu at 2.36 and 2.45 Å. O2 has 2 Mn at 2.00 and 2.04 Å (152° apart) and 3 Eu (1 at 2.39, 1 at 2.64 and 1 at 2.70 Å). The shortest Eu–Mn distance is 3.19 Å, Eu–Eu 3.84 Å and Mn–Mn 3.88 Å.", "DFT ends in this structure both from the starting structure and from a learned potential's guess.", "Formation energy: −2.612 eV per atom, from bcc Eu (space group Im-3m, taken as ferromagnetic), Mn's fitted energy and O₂'s fitted energy.", "PBE binds trivalent Eu too weakly, by about 0.5 eV for each Eu atom beyond its usual error, in our test against measurement.", "A moment of about 6 μB marks Eu as trivalent, or nearly so. The real trivalent ion has no moment in its ground state, since its orbital moment, which is left out here, cancels its spin. PBE+U also puts its one empty majority-spin 4f level at or just above the Fermi level, which closes any real gap or makes it far too narrow.", "Magnetism: ferromagnetic, with a net moment of 10.00 μB per formula unit (μ₀M = 1.965 T). The pairs of Mn spins that O bridges at over 140° are Mn–O–Mn at 3.88 Å (153°) and 3.91 Å (152°). The moments within atomic spheres, whose radii are about 0.4 of each atom's shortest bond and so grow with it, are Eu 6.16, Mn 3.43, O1 −0.10, O2 −0.11 μB.", "This is the lowest state found from 20 collinear starts. On the structure relaxed from parallel spins, rougher runs with fewer k-points give the states these energies in meV per Eu or Mn atom, by the share of pairs that are opposed: parallel, 0; none of Mn–Mn at 3.88 Å, none at 3.91 Å, all of Eu–Eu at 3.92 Å and half of Eu–Mn at 3.19 Å, +23; Eu opposed to Mn (none of Mn–Mn at 3.88 Å, none at 3.91 Å, none of Eu–Eu at 3.92 Å and all of Eu–Mn at 3.19 Å), +24; all of Mn–Mn at 3.88 Å, all at 3.91 Å, all of Eu–Eu at 3.92 Å and half of Eu–Mn at 3.19 Å, +190. With each relaxed and with the full k-points, the best other state lies 22 meV per Eu or Mn atom higher. The list leaves out further states, from +67 up.", "Occupations of the d shells' natural orbitals, out of 1 for each spin, with U = 3.9 eV on Mn: Mn, majority 1.00, 0.99 × 2, 0.77, 0.71 and minority 0.20, 0.18, 0.08, 0.07, 0.06.", "These electrons may settle in several states, and this is the lowest that a search found in this cell.", "Band gap (PBE+U): none, as the valence and conduction bands overlap, by at least 0.06 eV. The density of states at the Fermi level, averaged over about 0.1 eV, is 1.34 per eV per atom. Its spin polarisation is 100%, in favour of the majority spin. It is a half-metal: the minority spin has a gap of 3.99 eV, with the Fermi level 1.52 eV above the gap's lower edge. But PBE puts europium's filled 4f states too high, which often closes a gap, and makes what is said of the two spins unreliable. The electrons here nearly fill whole bands, so the real crystal may well be a semiconductor."], "on_the_method": {"caveats": ["A moment of about 6 μB marks Eu as trivalent, or nearly so. The real trivalent ion has no moment in its ground state, since its orbital moment, which is left out here, cancels its spin. PBE+U also puts its one empty majority-spin 4f level at or just above the Fermi level, which closes any real gap or makes it far too narrow.", "The density of states at the Fermi level, averaged over about 0.1 eV, is 1.34 per eV per atom. Its spin polarisation is 100%, in favour of the majority spin. It is a half-metal: the minority spin has a gap of 3.99 eV, with the Fermi level 1.52 eV above the gap's lower edge. But PBE puts europium's filled 4f states too high, which often closes a gap, and makes what is said of the two spins unreliable.", "PBE binds trivalent Eu too weakly, by about 0.5 eV for each Eu atom beyond its usual error, in our test against measurement."]}}, "run_times": {"this_calculation": ["PBE+U single point, 30 runs (20 atoms, spin-polarised): from 12 s (36 k-points) to 83 s (72 k-points, light settings) on 4 vCPUs, summing to 19 min.", "PBE+U single point, 8 runs (spin-polarised): from 14 s (40 atoms, 36 k-points, light settings) to 1.8 min (80 atoms, 32 k-points, light settings) on 16 vCPUs, summing to 4.5 min.", "PBE+U search for the lowest filling of the orbitals, 3 runs (20 atoms, 18 k-points, spin-polarised, light settings): 27 s to 4.9 min each on 4 vCPUs (Intel Xeon), summing to 6.5 min.", "PBE+U relaxation, 9 runs (spin-polarised): from 16 s (20 atoms, 72 k-points, 7 steps) to 6.6 min (40 atoms, 96 k-points, 19 steps) on 16 vCPUs, summing to 14 min.", "PBE+U single point with band energies, 2 runs (20 atoms, 392 k-points, spin-polarised): 14 s (bands at 4 k-points) and 52 s (bands at 180 k-points) on 16 vCPUs.", "Together these used 6.9 vCPU-hours."]}}